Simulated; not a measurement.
{"formula": "MnFeAlB2", "space_group": "Amm2", "property": "orbital make-up of the electronic states", "method": {"name": "r²SCAN, with Löwdin's projections of the states", "program": "our DFT code", "known_error": "In our tests on 61 crystals, our DFT code and VASP agreed within 0.05 eV on a centre and 1 point on a share nine times in ten, but another choice of orbitals often changes a share by 10 to 60% of itself, and typically moves a centre by 0.1 eV, or by 0.3 for an early metal's d and 0.7 for a metal's p."}, "notes": ["Our DFT code projects the states on free atoms' orbitals, made orthogonal by Löwdin's method, and our own script averages over energy, so counts and shares are approximate.", "A shell's centre is the mean energy of the middle 80% of its filled states, over all its element's atoms, and its marks are the means around their 10% and 90% points. Its count includes its share of the bonds, so a formally empty shell has one too.", "Energies are from the Fermi level, and states are counted down to −12 eV, or −17 for Al 3p and B 2p. A shell may have gaps between its marks, so its centre is a mean and needn't be a level. Weight in a distant band can pull a mark far out, and the centre too.", "Densities of states are of both spins, and are converged to about 5%, except beside narrow peaks and in dips. Those at the Fermi level are averaged over about 0.1 eV, so beside a steep edge they take in its tail.", "The rest of the states lies in shells that aren't named, such as most elements' outer s, or in no orbital, as between the atoms. Most metals' empty p shells aren't projected on, so their neighbours' counts and shares take in part of that weight.", "The remaining notes are on the crystal's structure and ground state.", "r²SCAN puts the magnetic metals Cr, Fe and Co too low in energy beside many of their compounds, so one that has been made can seem unstable, most of all where that element is among its competing phases.", "r²SCAN can give a metal moments that are too large, or that the real one lacks, and can choose the wrong order."], "values": {"filled_shells": {"Mn 3d": {"electrons_per_atom": 6.0, "centre_eV": -2.44, "lower_mark_eV": -5.7, "upper_mark_eV": -0.6}, "Fe 3d": {"electrons_per_atom": 6.9, "centre_eV": -2.77, "lower_mark_eV": -5.6, "upper_mark_eV": -0.8}, "Al 3p": {"electrons_per_atom": 2.2, "centre_eV": -4.72, "lower_mark_eV": -9.4, "upper_mark_eV": -1.7}, "B 2p": {"electrons_per_atom": 2.7, "centre_eV": -5.83, "lower_mark_eV": -10.4, "upper_mark_eV": -2.2}}, "states_at_the_fermi_level_per_eV_per_atom": 0.24, "mean_states_per_eV_per_atom_in_ranges_from_the_fermi_level": {"−1.5 to 0 eV": 0.62, "−0.3 to 0 eV": 0.31, "0 to 0.3 eV": 0.22, "0 to 1.5 eV": 0.38}, "shares_at_the_fermi_level_percent": {"Mn 3d": 38, "Fe 3d": 37, "B 2p": 13, "Al 3p": 7, "the rest": 6}, "states_at_the_fermi_level_per_eV_per_atom_of_its_element": {"Mn 3d": 0.46, "Fe 3d": 0.44, "Al 3p": 0.086, "B 2p": 0.078}}, "structure": {"cell": {"a": 2.837, "b": 2.922, "c": 11.085}, "sites": [["Mn", "2a", 0, 0, 0], ["Fe", "2a", 0, 0, 0.2928], ["Al", "2b", 0.5, 0, 0.6475], ["B", "2b", 0.5, 0, 0.441], ["B", "2b", 0.5, 0, 0.8537]], "relaxed_in": "r²SCAN", "starting_structure": "a calculated one from the Open Quantum Materials Database"}, "ground_state": {"method": "r²SCAN", "program": "our DFT code", "energy_above_hull_meV_per_atom": 3, "magnetic_order": "antiferromagnetic"}, "notes_on_the_results": {"notes": ["Within 1.5 eV of the Fermi level the density of states, per eV and atom and averaged over about 0.1 eV, is highest (0.90) at the lower end of that range. Within 1.5 eV of the Fermi level it is lowest (0.22) at +0.20 eV."]}, "run_times": {"this_property": ["Our DFT code, r²SCAN single point with density of states (10 atoms, 1,014 k-points, 6,348-point k-mesh for the density of states, spin-polarised): 2.4 min on 16 vCPUs (AMD EPYC)."]}}